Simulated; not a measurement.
{"formula": "Mg2CoF6", "space_group": "R3", "property": "electronic permittivity and Born charges", "method": {"name": "HSE06 perturbation theory, with the ions held, on the structure from r²SCAN+U (U = 2.3 eV on Co), in its magnetic order", "program": "dft", "known_error": "In our tests of HSE06 on 15 magnetic insulators, beside four in which it gave no value or didn't finish, the electronic permittivity was typically 6% from the measured one, and no crystal's mean error was much over 10%, except in two compounds of Eu, whose values were 20 and 51% too high."}, "notes": ["The indices and the reflectance, at normal incidence, hold well below the gap and above the vibrations, and the polarisability is by Clausius and Mossotti's relation. A single permittivity is a mean over directions, and the single index and the reflectance follow from the mean electronic permittivity. The principal indices are listed lowest first, and the birefringence is their spread.", "Tensors have x along a and y in the plane of a and b, and a Born tensor is that of the atom at its site's listed position, with a row for each direction of the field. An element's sites are numbered in the structure's order.", "The structure's stability wasn't tested in HSE06.", "The remaining notes are on the crystal's structure and ground state.", "In our tests on five chlorides and bromides, the gap in r²SCAN with a U was up to 1.5 eV too narrow. We have tested no fluoride, whose gap may be several eV too narrow.", "r²SCAN+U can choose the wrong magnetic order, or give one to a crystal that really has none."], "caution": "The crystal's structure or ground state is in some doubt; see the notes after the results.", "values": {"electronic_permittivity": 1.99, "refractive_index": 1.41, "principal_refractive_indices": [1.4, 1.419, 1.419], "birefringence": 0.019, "reflectance_below_the_gap": 0.029, "electronic_polarisability_Å3_per_formula_unit": 6.4, "electronic_permittivity_tensor": [[2.01, 0, 0], [0, 2.01, 0], [0, 0, 1.96]], "born_charges_e": [{"site": "Mg1", "mean": 2.11, "tensor": [[2.02, -0.1, 0], [0.1, 2.02, 0], [0, 0, 2.28]]}, {"site": "Mg2", "mean": 1.96, "tensor": [[2.05, -0.03, 0], [0.03, 2.05, 0], [0, 0, 1.78]]}, {"site": "Co", "mean": 2.11, "tensor": [[2.18, 0.04, 0], [-0.04, 2.18, 0], [0, 0, 1.96]]}, {"site": "F1", "mean": -1.03, "tensor": [[-1.04, 0.08, -0.03], [0.06, -1.1, -0.27], [-0.05, -0.31, -0.97]]}, {"site": "F2", "mean": -1.03, "tensor": [[-1.14, -0.24, 0.17], [-0.28, -0.9, 0.14], [0.15, 0.15, -1.04]]}]}, "structure": {"cell": {"a": 5.173, "c": 13.943}, "sites": [["Mg", "3a", 0, 0, 0], ["Mg", "3a", 0, 0, 0.198], ["Co", "3a", 0, 0, 0.5049], ["F", "9b", 0.0115, 0.3399, 0.5916], ["F", "9b", 0.0308, 0.6286, 0.7666]], "relaxed_in": "r²SCAN+U (U = 2.3 eV on Co)", "starting_structure": "a calculated one from the Alexandria database"}, "ground_state": {"method": "r²SCAN+U", "program": "dft", "energy_above_hull_meV_per_atom": 85, "magnetic_order": "ferromagnetic", "kind_of_order_is_decided_in_this_method": false}, "notes_on_the_results": {"notes": ["The remaining notes are on the crystal's structure and ground state.", "The magnetic order is undecided, since the lowest states are too close to rank with confidence."]}, "run_times": {"this_property": ["HSE06 single point (9 atoms, 3×3×3 k-mesh, spin-polarised): 14 s on 16 vCPUs (AMD EPYC).", "HSE06 DFPT permittivity and Born charges with their ground state (9 atoms, 3×3×3 k-mesh, further k-points of its own for the field's response, spin-polarised): 84 s on 16 vCPUs (Intel Xeon).", "Together these used 26 vCPU-minutes."]}}